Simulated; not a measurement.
{"formula": "Sc8MnGa2", "space_group": "Immm", "property": "orbital make-up of the electronic states", "method": {"name": "r²SCAN, with Löwdin's projections of the states", "program": "our DFT code", "known_error": "In our tests on 61 crystals, our DFT code and VASP agreed within 0.05 eV on a centre and 1 point on a share nine times in ten, but another choice of orbitals often changes a share by 10 to 60% of itself, and typically moves a centre by 0.1 eV, or by 0.3 for an early metal's d and 0.7 for a metal's p."}, "notes": ["Our DFT code projects the states on free atoms' orbitals, made orthogonal by Löwdin's method, and our own script averages over energy, so counts and shares are approximate.", "A shell's centre is the mean energy of the middle 80% of its filled states, over all its element's atoms, and its marks are the means around their 10% and 90% points. Its count includes its share of the bonds, so a formally empty shell has one too.", "Energies are from the Fermi level, and states are counted down to −12 eV, or −17 for Sc 3d, Ga 4s and Ga 4p. A shell may have gaps between its marks, so its centre is a mean and needn't be a level. Weight in a distant band can pull a mark far out, and the centre too.", "Densities of states are of both spins, and are converged to about 5%, except beside narrow peaks and in dips. Those at the Fermi level are averaged over about 0.1 eV, so beside a steep edge they take in its tail.", "The rest of the states lies in shells that aren't named, such as most elements' outer s, or in no orbital, as between the atoms. Most metals' empty p shells aren't projected on, so their neighbours' counts and shares take in part of that weight.", "The d shell of Sc is wide enough to take in part of the neighbours' states, so its weight in the filled states and at the Fermi level can be too high.", "The remaining notes are on the crystal's structure and ground state.", "r²SCAN can give a metal moments that are too large, or that the real one lacks, and can choose the wrong order."], "caution": "The crystal's structure or ground state is in some doubt; see the notes after the results.", "structure": {"cell": {"a": 4.616, "b": 7.432, "c": 13.854}, "sites": [["Sc", "4g", 0, 0.297, 0], ["Sc", "4i", 0, 0, 0.1475], ["Sc", "8l", 0, 0.2179, 0.3484], ["Mn", "2b", 0, 0.5, 0.5], ["Ga", "4j", 0.5, 0, 0.3056]], "relaxed_in": "r²SCAN", "starting_structure": "a calculated one from the Alexandria database"}, "values": {"filled_shells": {"Sc 3d": {"electrons_per_atom": 1.9, "centre_eV": -1.09, "lower_mark_eV": -3.2, "upper_mark_eV": -0.2}, "Mn 3d": {"electrons_per_atom": 5.5, "centre_eV": -2.97, "lower_mark_eV": -3.3, "upper_mark_eV": -1.2}, "Ga 4s": {"electrons_per_atom": 1.3, "centre_eV": -6.49, "lower_mark_eV": -7.2, "upper_mark_eV": -4.2}, "Ga 4p": {"electrons_per_atom": 3.0, "centre_eV": -1.96, "lower_mark_eV": -3.4, "upper_mark_eV": -0.7}}, "states_at_the_fermi_level_per_eV_per_atom": 0.56, "mean_states_per_eV_per_atom_in_ranges_from_the_fermi_level": {"−1.5 to 0 eV": 0.98, "−0.3 to 0 eV": 0.76, "0 to 0.3 eV": 0.56, "0 to 1.5 eV": 1.08}, "shares_at_the_fermi_level_percent": {"Sc 3d": 80, "Ga 4p": 5, "Mn 3d": 3, "the rest": 12}, "states_at_the_fermi_level_per_eV_per_atom_of_its_element": {"Sc 3d": 0.61, "Mn 3d": 0.2, "Ga 4s": 0.011, "Ga 4p": 0.15}}, "ground_state": {"method": "r²SCAN", "program": "our DFT code", "energy_above_hull_meV_per_atom": 62, "magnetic_order": "antiferromagnetic"}, "notes_on_the_results": {"notes": ["Within 1.5 eV of the Fermi level the density of states, per eV and atom and averaged over about 0.1 eV, is highest (1.49) at +1.40 eV. Within 1.5 eV of the Fermi level it is lowest (0.53) at +0.20 eV.", "The remaining notes are on the crystal's structure and ground state.", "The crystal's relaxation moved far from the starting structure."]}, "run_times": {"this_property": ["Our DFT code, r²SCAN single point with density of states (22 atoms, 120 k-points, 630-point k-mesh for the density of states, spin-polarised): 79 s on 16 vCPUs (AMD EPYC)."]}}